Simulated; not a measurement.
{"formula": "Zn5SeS4", "space_group": "I-4m2", "property": "point defect", "of": {"defect": "F on S's site", "site": ["S", "4f", 0, 0.5, 0.0489]}, "method": {"name": "HSE06 supercell at one k-point, with the atoms held where r²SCAN left them after a search in PBEsol, and corrected for its size", "program": "VASP 6.6.1, with our DFT code for the band gap and the permittivities, and pydefect 0.10.1 for the correction", "known_error": "Twenty donors' levels were 0.13 eV from measured ones on average, but the eight deeper than 0.1 eV were 0.3 off and the worst 1.2."}, "notes": ["Only the nearest neighbours are listed, so longer bonds may be left out.", "The remaining notes are on the crystal's structure and ground state.", "The gap in r²SCAN is typically 20 to 30% too narrow, by our tests."], "caution": "Some of these results are doubtful; see the notes after them.", "values": {"host_band_gap_eV": 3.05, "stable_charges": [1, -1], "transition_levels": [{"charges": "+1/-1", "above_valence_band_eV": 2.43, "below_conduction_band_eV": 0.62}]}, "structure": {"cell": {"a": 3.851, "c": 27.201}, "sites": [["Zn", "2a", 0, 0, 0], ["Zn", "4e", 0, 0, 0.1957], ["Zn", "4e", 0, 0, 0.4022], ["Se", "2c", 0, 0.5, 0.25], ["S", "4f", 0, 0.5, 0.0489], ["S", "4f", 0, 0.5, 0.6468]], "relaxed_in": "r²SCAN", "starting_structure": "a calculated one from the Materials Project"}, "ground_state": {"method": "r²SCAN", "program": "our DFT code", "energy_above_hull_meV_per_atom": 6, "magnetic_order": "none"}, "notes_on_the_results": {"notes": ["Charges from +1 to −1 were calculated, in a supercell of 90 atoms whose images lie 11.6 Å apart. There, at one mean-value k-point, away from Γ, VASP relaxed 13 defect structures with PBEsol, and then, with r²SCAN, the best at each charge that the defect held. A relaxation stops, often at its first step in the second functional, once it is predicted to gain under 4 meV more in the first or 8 meV in the second, and that gain is counted. One that runs out of steps may have up to 50 meV left. The size correction (after Kumagai and Oba) uses a static permittivity of 8.7. Of two sites it is on the one that is lowest at a charge of +1, by 0.02 eV in PBEsol. Its other charges were started only there, and on another site its levels may differ.", "VASP then ran HSE06 on four of the defect's structures and on the perfect cell, with the atoms held. Those are the states that were stable in r²SCAN or might become so, and the hybrid hasn't tested any other charge. The valence-band top is the perfect cell's highest level, moved by r²SCAN's step from its k-point to the true top, and the gap of 3.0 eV is HSE06's by our DFT code.", "As the Fermi level rises through the gap, the defect's charge goes from +1 to −1. (+1/−1) lies 2.43 eV above the valence-band top and 0.62 eV below the conduction-band bottom. It takes more than one electron at once (negative U), and there the charge 0 lies 0.32 eV higher.", "Counting from the valence-band top, the study from r²SCAN's energies, in the same gap, has (+1/−1) at 2.31 eV.", "At a charge of +1, it has 2 Zn at 2.05 Å, where S had 4 Zn at 2.34 Å (of which 2 Zn are now 2.90 to 3.23 Å away), and lies 0.5 Å off the site. At a charge of −1, it has 2 Zn at 1.98 Å, where S had 4 Zn at 2.34 Å (of which 2 Zn are now 2.70 to 2.89 Å away), and lies 1.1 Å off the site, and one Zn atom has moved 0.8 Å towards the defect's site.", "HSE06 often makes so wide a gap too narrow, by a few tenths of an eV or, in the widest, by over 2 eV, so levels may lie further from one edge or both than is given, and one just inside the true gap may be missed."]}, "run_times": {"this_property": ["Our DFT code, r²SCAN single point (10 atoms, 49 k-points): 9 s on 4 vCPUs (AMD EPYC).", "Our DFT code, HSE06 single point (10 atoms, 49 k-points): 41 s on 16 vCPUs (AMD EPYC).", "Our DFT code, r²SCAN single point with band energies (10 atoms, 144 k-points, bands at 4 k-points): 14 s on 4 vCPUs (AMD EPYC).", "Our DFT code, r²SCAN DFPT Γ-point phonons, permittivity and Born charges with their ground state (10 atoms, 81 k-points, further k-points of its own for the field's response): 33 s on 16 vCPUs (AMD EPYC).", "pydefect, finite-size charge corrections, 20 runs: 2 to 5 s each on 4 vCPUs, summing to 61 s.", "Its runs, timed or not, include those on the perfect crystal, and the semilocal search for the defect's structures."]}}